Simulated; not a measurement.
{"formula": "KWCl6", "space_group": "C2/c", "property": "refractive index and optical absorption", "method": {"name": "r²SCAN+U+rVV10 by independent particles, moved to HSE06's gap, without excitons, local fields, phonons or spin–orbit coupling", "program": "dft", "known_error": "We have no test on magnets, and in our tests on 54 other crystals with direct gaps over 1.2 eV, it missed the refractive index measured below the gap by 3% on average."}, "notes": ["In a magnet one shift for all transitions is crude, and those within an ion's own shell, which colour many such crystals, are missing. If p, d or f levels of W form a band edge, spin–orbit coupling mixes them, which can brighten a weak or forbidden transition, though not one that parity forbids, and can shrink the spread between polarisations.", "Spin–orbit coupling, which is left out, may change the gap and this spectrum.", "The onsets share the error of HSE06's gap. In our one test on a magnet of a 4d or 5d metal HSE06's gap was about 2 eV wider than the measured one, and in 44 magnetic insulators of 3d metals it missed by 0.7 eV on average.", "Coordinates of k are in the reciprocal axes of the conventional cell.", "The remaining notes are on the crystal's structure and ground state.", "The magnetic orders were compared without spin–orbit coupling, which is strong on W, and can change which is lowest.", "r²SCAN+U+rVV10 can choose the wrong magnetic order, or give one to a crystal that really has none.", "A U can give moments to a compound with one d electron that really has none, as it does the metal SrVO₃, and VO₂, whose ions really pair."], "caution": "Some of these results are doubtful; see the notes after them.", "values": {"refractive_index_at_long_wavelengths": 2.05, "electronic_permittivity": 4.21, "refractive_index_at_589_nm": 2.32, "refractive_index_at_589_nm_by_polarisation": {"at 13° from c": 2.21, "along b": 2.28, "at 19° from a": 2.47}, "birefringence_at_long_wavelengths": 0.134, "birefringence_at_589_nm": 0.262, "abbe_number": null, "onset_of_direct_absorption_at_1_per_μm_eV": 2.22, "onset_above_band_gap_eV": 0.84, "onset_of_direct_absorption_at_10_per_μm_eV": 2.51, "direct_absorption_at_589_nm_per_μm": 0.16, "efficiency_of_an_ideal_solar_cell_0.5_μm_thick_by_direct_absorption_percent": 15.4}, "structure": {"cell": {"a": 9.623, "b": 8.368, "c": 10.903, "beta": 95.78}, "sites": [["K", "4e", 0, 0.5041, 0.25], ["W", "4c", 0.25, 0.25, 0], ["Cl", "8f", 0.0285, 0.1758, 0.9199], ["Cl", "8f", 0.1813, 0.4803, 0.5101], ["Cl", "8f", 0.1899, 0.2024, 0.202]], "relaxed_in": "r²SCAN+U+rVV10 (U = 3 eV on W)", "starting_structure": "a calculated one from the Alexandria database"}, "ground_state": {"method": "r²SCAN+U+rVV10", "program": "dft", "energy_above_hull_meV_per_atom": 0, "magnetic_order": "antiferromagnetic"}, "notes_on_the_results": {"notes": ["Every transition is moved down by 0.02 eV, which makes the least direct gap 1.39 eV, as in HSE06. The band gap in HSE06 is 1.37 eV, and without phonons nothing is absorbed between the two.", "The transition across r²SCAN+U+rVV10's least direct gap, at the zone-boundary point k = (0, 0, 0.5), is forbidden or nearly so: its Kane energy 2|p|²/m is under 0.01 eV. No transition at that point up to 3.0 eV higher has a mean Kane energy of 1 eV.", "Direct absorption that is under 1 per μm, but can still matter in a thick piece, begins at the least direct gap of 1.39 eV.", "Some polarisation reaches 1 per μm at 1.49 eV, but from 1.58 to 2.18 eV none does, and only at 2.30 eV do they all. The first polarisation lies perpendicular to the bc plane and the last at 26° from c, 63° apart. In between, the strongest absorption falls back to 0.00 per μm, at 1.94 eV.", "Up to 8 eV, the mean ε₂, smoothed by 0.1 eV, has peaks of 4.6 at 3.1 eV, 3.6 at 6.3 eV and 4.6 at 7.8 eV.", "Light of 589 nm lies above the direct gap, so the index there is the real part of a complex one, which we haven't tested and which can change fast with the wavelength. The mean index rises by 0.2861 from 656 to 486 nm, for an Abbe number of 4.6, which doesn't count, since the crystal absorbs at or near those wavelengths.", "Sunlight (AM1.5G) offers 33.9 mA/cm² above the band gap of 1.37 eV, of which a film 500 nm thick on a mirror, with no reflection at its front, absorbs 15.8. With only the radiative loss of a perfect absorber with that gap, a film's efficiency would be 15.4%.", "A weaker band lies below the main absorption, and the onset at 1 per μm may be either's.", "The remaining notes are on the crystal's structure and ground state.", "The crystal's relaxation moved far from the starting structure.", "The gap in r²SCAN+U+rVV10 may be too narrow, but a U on Mo or W can also open a gap in a crystal that is really a metal."]}, "run_times": {"this_property": ["HSE06 single point with band energies, 2 runs (16 atoms, 18 k-points, spin-polarised): 39 s (bands at 9 k-points) and 62 s (bands at 7 k-points) on 16 vCPUs.", "PBEsol+U single point, 2 runs (16 atoms, 9 k-points, spin-polarised): 12 to 14 s each on 4 vCPUs (Intel Xeon).", "PBEsol+U search for the lowest filling of the orbitals (16 atoms, 9 k-points, spin-polarised, light settings): 82 s on 4 vCPUs (Intel Xeon).", "r²SCAN+U+rVV10 single point with independent-particle optics (16 atoms, 96 k-points, 48-point k-mesh for the optics, 153 bands, k·p interpolation between the k-points, spin-polarised): 1.7 min on 16 vCPUs (Intel Xeon).", "r²SCAN+U+rVV10 single point with independent-particle optics (16 atoms, 96 k-points, 1 k-point for the optics, 35 empty bands, spin-polarised): 2.2 min on 16 vCPUs (Intel Xeon).", "Together these used 97 vCPU-minutes."]}}